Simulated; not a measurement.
{"formula": "Zn3GaAlSe6", "space_group": "R3", "property": "second-order optical susceptibility", "method": {"name": "r²SCAN perturbation theory to third order, for the electrons at low frequency with the ions held", "program": "The DFT code, with our own scripts for the figures over directions", "known_error": "In our tests on 17 crystals with gaps over 1.5 eV in r²SCAN, a main entry was typically 15% from the one measured with infrared light and at worst 3 times it, in NaNO₂, and small entries were far rougher."}, "notes": ["The response has local fields but no excitons, and keeps r²SCAN's own gap, which is about 2.1 eV on its k-mesh, though a mesh can miss the band edges.", "d is half of χ⁽²⁾, in Voigt's notation with x along a and z along c. Symmetry, and Kleinman's at low frequency, gives the entries that aren't listed, and all change sign in the inverted crystal.", "A powder's d is Kurtz and Perry's root mean square over orientations, which ignores phase matching. The largest d is a size, without its sign.", "The remaining notes are on the crystal's structure and ground state.", "The gap in r²SCAN is typically 20 to 30% too narrow, by our tests."], "structure": {"cell": {"a": 6.867, "c": 19.354}, "sites": [["Zn", "9b", 0.0057, 0.3154, 0], ["Ga", "3a", 0, 0, 0.1647], ["Al", "3a", 0, 0, 0.5006], ["Se", "3a", 0, 0, 0.2907], ["Se", "3a", 0, 0, 0.6261], ["Se", "3a", 0, 0, 0.9478], ["Se", "9b", 0.0005, 0.3363, 0.127]], "relaxed_in": "r²SCAN", "starting_structure": "a calculated one, made by putting other elements into a structure from the Materials Project or the Crystallography Open Database and relaxing it with the learned potential PET-OMat"}, "values": {"powder_d_pm_per_V": 13.4, "largest_d_with_pump_and_harmonic_polarised_alike_pm_per_V": 30.9, "light_polarised_for_that_d": "along c", "d_pm_per_V": {"d33": 30.9, "d31": -8.31, "d22": 2.59, "d11": 1.67}, "refractive_indices_for_light_polarised": {"across c": 2.463, "along c": 2.497}, "miller_ratio_pm_per_V": 0.1}, "ground_state": {"method": "r²SCAN", "program": "dft", "energy_above_hull_meV_per_atom": 22, "magnetic_order": "none"}, "notes_on_the_results": {"notes": ["Miller's ratio is the powder's d over the cube of the mean linear susceptibility. The run bounds its own numerical error at 0.13 pm/V in an entry of d."]}, "run_times": {"this_property": ["r²SCAN DFPT Raman tensors and χ⁽²⁾ with their ground state (11 atoms, 4×4×4 k-mesh, 6×6×6 k-mesh for the density and further k-points of its own for the field's response): 3.6 min on 16 vCPUs (Intel Xeon)."]}}